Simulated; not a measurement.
{"formula": "MgCo2V2O8", "space_group": "C2/m", "property": "magnetic ground state among collinear orders", "method": {"name": "r²SCAN+U (U = 2.3 eV on Co and 1 eV on V)", "program": "dft", "known_error": "On oxides and halides with a U in our tests, it told rightly whether a magnet has a net moment or is an antiferromagnet in 158 of 184, missed measured ordered moments by 0.3 μB on average, and gave an order to 10 of 11 that really have none. Its competing phases and elements may have used one too. Put on one zero, their energies agreed within 0.13 meV per atom in nine of ten, but about one magnetic run in fifty ended in another state."}, "notes": ["The moments are spins alone, and a site's is that within a sphere whose radius is about 0.4 of its atom's shortest bond.", "A label such as O1 counts that element's sites, in the structure's order.", "In our tests on oxides, the gap in r²SCAN with a U missed measured ones by 0.5 eV on average, and was about as often too wide as too narrow."], "caution": "Some of these results are doubtful; see the notes after them.", "values": {"magnetic_order": "antiferromagnetic", "kind_of_order_is_decided_in_this_method": true, "net_moment_μB_per_formula_unit": 0.0, "site_moments_μB": {"Co": [2.59, -2.59], "O1": [0.05, -0.05], "O2": [0.04, -0.04]}, "list_of_orders": [{"order": "the ground state's order (spins opposed in none of the Co–Co pairs at 2.98 Å, all at 4.94 Å and all at 5.18 Å)", "energy_meV_per_magnetic_atom": -0.7}, {"order": "spins opposed in none of the Co–Co pairs at 2.98 Å, none at 4.94 Å and all at 5.18 Å", "energy_meV_per_magnetic_atom": -0.5}, {"order": "parallel spins", "energy_meV_per_magnetic_atom": 0}, {"order": "spins opposed in none of the Co–Co pairs at 2.98 Å, all at 4.94 Å and none at 5.18 Å", "energy_meV_per_magnetic_atom": 0.4}, {"order": "spins opposed in all of the Co–Co pairs at 2.98 Å, none at 4.94 Å and all at 5.18 Å", "energy_meV_per_magnetic_atom": 3.9}]}, "structure": {"cell": {"a": 9.871, "b": 5.962, "c": 5.778, "beta": 122.76}, "sites": [["Mg", "2a", 0, 0, 0], ["Co", "4f", 0.25, 0.25, 0.5], ["V", "4i", 0.3771, 0, 0.1237], ["O", "4i", 0.2453, 0, 0.2503], ["O", "4i", 0.2647, 0, 0.7725], ["O", "8j", 0.0044, 0.2675, 0.7639]], "relaxed_in": "r²SCAN+U (U = 2.3 eV on Co and 1 eV on V)", "starting_structure": "a calculated one from the Materials Project"}, "ground_state": {"method": "r²SCAN+U", "program": "dft", "energy_above_hull_meV_per_atom": 19}, "notes_on_the_results": {"notes": ["By their coarse meshes of k-points, the list's energies can be several meV off.", "Learned potentials relaxed some other structures of this formula and put them higher, and DFT didn't calculate them, so one may still be lower.", "Spins are parallel out to 2.98 Å, and opposed in all of the Co–Co pairs at 4.94 Å and in all at 5.18 Å. The spins form alternating (100) layers, 4.2 Å apart.", "This is the lowest state found from 12 collinear starts. The list's distances and energies, per Co, are from rougher runs with fewer k-points, on the structure relaxed from parallel spins. With the full k-points, and relaxed only where that promised a gain, this state lies 0.7 meV per Co below parallel spins. Relaxing this order promised next to no gain, so its structure is the one to which the parallel start relaxed. The list leaves out further states, from +1.3 up.", "The electrons with a U may settle in several states, and this is the lowest that a search found in this cell."]}}